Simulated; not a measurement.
{"film": "amorphous In–Ga oxide (In:Ga = 1:5)", "defect": "an oxygen vacancy", "method": "Plane-wave PAW DFT in VASP 6.6.1, with the potentials In_d, Ga_d_GW, Zn, O and H, at 450 eV, in a periodic amorphous cell of about 72 metal atoms, made self-consistent at the one k-point (¼, ¼, ¼). Each run begins with a rough one in PBEsol, which in a charged cell gives a BRMIX warning, as it starts from neutral atoms. Every run is a single point at a structure that r²SCAN relaxed in our DFT code, in a cell that a learned potential had quenched. A defect's structure is a minimum from a search about one site. It needn't be the lowest there, nor its charge the stable one. The cell has one defect for about 100 O, and a uniform background cancels any charge. Its O are matched to the perfect film's by the least movement, which also names any vacant site, and a distance from the defect is from the nearest of that site and its H. The O K edge is the absorption of X-rays by one O's 1s electron, in the dipole approximation, as the mean of three polarisations. The cell is made self-consistent, without spin, with a whole 1s electron or half of one taken from that O and from the cell, in the meta-GGA r²SCAN or LAK. With that density held, the empty levels are found at four special k-points. A line's energy is its level, plus the cost in total energy of the whole hole in the same functional, plus one constant for each method, which puts crystalline ZnO's highest peak at 537.6 eV, the median of seven published spectra, which span 1.1 eV. Lines are Gaussians, 1 eV wide at half height, and there are no vibrations or excitations of a second electron. Everything is for 528 to 548 eV. The edge is where the cross-section first reaches 0.25 Mb, the mean energy is weighted by it, and a peak is a maximum that stands out by 3% of the highest. An initial-state shift is the depth of r²SCAN's 1s level with no hole, less the mean in the perfect cell. For that, the levels of the half of the atoms that lie furthest from the defect are aligned with the perfect cell's. The O is the hydroxyl's, or at a vacancy the one within 4 Å whose level the vacancy changes most, up or down. It's compared with the O at the same site of the perfect film. A film's spectrum would be the mean over all its O. The initial-state shifts aren't corrected for the charged defect's periodic images or background. In, Ga and Zn count as bonded to O within 2.65, 2.35 and 2.5 Å, and to H within 2.45, 2.2 and 2.25, and H to O within 1.3.", "film's_making": "The film is modelled by 8 cubic, periodic and stoichiometric cells of 180 atoms, with no surface and no hydrogen of their own. A learned potential cooled each from a melt, at 10 K/ps from 1,900 to 700 K, at no pressure. r²SCAN relaxed the cells to zero pressure, though a cube keeps a shear stress of about 1 GPa, and aged them: it put a vacancy (neutral, and +2) or a proton at each O, or a hydride beside each metal atom, relaxed, undid that and relaxed again, and kept any form that was over 0.04 eV lower with no O–O or metal–metal bond. A wider search can still find lower ones. A sputtered or ALD film isn't made so, and its structure may differ.", "known_errors": "At three sites in r²SCAN with a whole hole, a 3×3×3 mesh in place of the four k-points changed the cross-section by 1% on average, and moved the edge and peaks by at most 0.1 eV, though a faint peak can come or go. No larger cell was tried, and no second code has repeated a spectrum.", "lab_check": "Six measured peaks of crystalline β-Ga₂O₃, In₂O₃ and Mg(OH)₂ were compared with our nearest ones. On the scale that we had fixed beforehand, from the highest peaks of ZnO and MgO, r²SCAN's with a whole hole were 1.0 eV off on average, or 30% of the peaks' spacing, which misses our bar of 15%. That matched different peaks of MgO, so after seeing the spectra we set the scale here on ZnO alone. On it the miss is 0.5 eV (15%) with a whole hole in either functional, which is no fresh test. Half a hole does as well on the oxides, but gives no separate first peak in the hydroxide. The heights weren't checked, and we found no measured spectrum of a film like these or of a defect.", "series": "O K edges: oxygen vacancies in amorphous In–Ga oxide (In:Ga = 1:5)", "cell": {"name": "cell 5, site 128", "atoms_with_no_defect": "In12 Ga60 O108", "side_Å": 12.96, "film's_density_g/cm³": 5.5}, "charge": "+2", "metals_about_the_vacant_site_in_the_perfect_film": "InGa2", "atoms_within_4_Å_of_the_defect_or_described_below,_by_their_numbers_in_this_cell,_xyz_in_Å": "the vacant site: 0.00 0.00 0.00; O 151: 0.12 0.84 1.62; Ga 26: 1.61 0.80 0.55; O 88: 1.09 1.36 -1.14; In 2: -1.69 -0.17 1.37; Ga 66: -0.75 1.53 -1.50; O 120: -2.07 1.15 -0.26; O 150: 0.65 -2.67 0.05; O 160: 2.73 -0.60 0.00; O 132: -1.05 0.33 -2.85; O 122: -0.64 -1.55 2.58; Ga 44: 0.25 -2.68 -1.76; O 147: -1.52 -2.19 -1.81; Ga 17: 2.32 -2.24 0.69; O 140: -2.69 -2.10 0.78; O 74: 2.61 1.31 1.98; O 169: 1.20 -1.60 -2.91; In 0: -0.93 -3.26 1.36; Ga 25: 2.26 1.29 -2.64; Ga 22: -2.56 -0.82 -2.67; O 83: -0.78 3.39 -1.62; O 73: 2.40 -1.77 2.47; In 3: 1.01 0.92 3.63; O 171: 1.01 3.76 0.86", "O": "atom 120", "is": "the most changed O within 4 Å", "neighbours_(and_how_many_O_each_metal_has)": "Ga at 1.85 Å (4 O), Ga at 1.89 Å (4 O), In at 2.13 Å (5 O)", "from_the_defect_Å": 2.38, "in_the_perfect_film": "Ga at 1.83 Å (4 O), Ga at 1.90 Å (5 O), In at 2.11 Å (6 O)", "moved_from_there_Å": 0.19, "initial-state_shift_in_r²SCAN_eV": 0.6, "of_which_the_change_from_the_perfect_film_eV": 0.82, "absorption_in_the_perfect_film": {"cross-section_in_Mb_at_every_0.5_eV_from_528_eV": {"r²SCAN, whole hole": "0.00 0.00 0.00 0.00 0.00 0.00 0.01 0.03 0.10 0.27 0.59 0.91 0.97 0.82 0.74 0.68 0.59 0.60 0.74 0.85 0.87 0.83 0.87 0.89 0.82 0.75 0.65 0.52 0.40 0.33 0.31 0.31 0.34 0.41 0.48 0.46 0.39 0.38 0.38 0.37 0.34", "r²SCAN, half a hole": "0.00 0.00 0.00 0.00 0.00 0.01 0.02 0.06 0.13 0.26 0.52 0.79 0.88 0.80 0.78 0.72 0.59 0.60 0.74 0.86 0.92 0.98 1.02 1.02 1.05 1.04 0.93 0.74 0.56 0.46 0.41 0.40 0.44 0.52 0.54 0.49 0.46 0.46 0.44 0.41 0.43", "LAK, whole hole": "0.00 0.00 0.00 0.00 0.00 0.00 0.01 0.03 0.11 0.28 0.60 0.89 0.94 0.82 0.76 0.68 0.58 0.59 0.70 0.80 0.82 0.78 0.81 0.83 0.78 0.72 0.64 0.51 0.39 0.33 0.32 0.31 0.35 0.41 0.47 0.45 0.39 0.37 0.38 0.36 0.34"}, "peaks_in_eV_(and_Mb)": {"r²SCAN, whole hole": "533.8 (0.98), 537.9 (0.87), 539.3 (0.89), 545.1 (0.49)", "r²SCAN, half a hole": "533.9 (0.88), 540.2 (1.06), 544.9 (0.55)", "LAK, whole hole": "533.8 (0.95), 537.8 (0.82), 539.3 (0.83), 545.1 (0.48)"}, "edge_eV": {"r²SCAN, whole hole": 532.45, "r²SCAN, half a hole": 532.47, "LAK, whole hole": 532.43}, "mean_energy_eV": {"r²SCAN, whole hole": 539.04, "r²SCAN, half a hole": 539.42, "LAK, whole hole": 539.03}}, "absorption_with_the_defect": {"cross-section_in_Mb_at_every_0.5_eV_from_528_eV": {"r²SCAN, whole hole": "0.00 0.00 0.00 0.00 0.00 0.00 0.00 0.03 0.08 0.24 0.64 1.03 1.16 1.01 0.81 0.79 0.84 0.78 0.78 0.81 0.82 0.75 0.67 0.66 0.65 0.61 0.57 0.52 0.45 0.38 0.34 0.30 0.28 0.27 0.29 0.33 0.35 0.34 0.35 0.37 0.36", "r²SCAN, half a hole": "0.00 0.00 0.00 0.00 0.00 0.00 0.01 0.05 0.12 0.27 0.52 0.79 0.93 0.92 0.83 0.88 0.95 0.93 0.93 0.96 0.99 0.97 0.91 0.87 0.82 0.79 0.76 0.70 0.61 0.53 0.44 0.36 0.33 0.33 0.37 0.40 0.39 0.39 0.41 0.40 0.40", "LAK, whole hole": "0.00 0.00 0.00 0.00 0.00 0.00 0.01 0.04 0.09 0.27 0.68 1.04 1.11 0.96 0.80 0.81 0.84 0.76 0.75 0.77 0.77 0.70 0.63 0.62 0.62 0.59 0.54 0.50 0.44 0.39 0.34 0.30 0.28 0.27 0.29 0.32 0.35 0.34 0.34 0.36 0.36"}, "peaks_in_eV_(and_Mb)": {"r²SCAN, whole hole": "533.9 (1.16), 535.9 (0.84), 537.9 (0.82)", "r²SCAN, half a hole": "534.2 (0.95), 538.0 (0.99)", "LAK, whole hole": "533.8 (1.12), 535.8 (0.85)"}, "edge_eV": {"r²SCAN, whole hole": 532.52, "r²SCAN, half a hole": 532.45, "LAK, whole hole": 532.46}, "mean_energy_eV": {"r²SCAN, whole hole": 538.6, "r²SCAN, half a hole": 538.99, "LAK, whole hole": 538.56}}, "change_from_the_perfect_film_eV": {"edge": {"r²SCAN, whole hole": 0.06, "r²SCAN, half a hole": -0.02, "LAK, whole hole": 0.04}, "mean energy": {"r²SCAN, whole hole": -0.44, "r²SCAN, half a hole": -0.44, "LAK, whole hole": -0.47}}, "run_times": ["r²SCAN ground state, with core levels and field gradients, in VASP, 2 runs (179 to 180 atoms): 602 to 736 s each on 16 vCPUs (AMD EPYC, Intel Xeon).", "r²SCAN single point with a core hole, and its absorption at that density, in VASP, 2 runs (179 to 180 atoms): 2,038 to 2,503 s each on 16 vCPUs (AMD EPYC).", "r²SCAN single point with half a core hole, and its absorption at that density, in VASP, 2 runs (179 to 180 atoms): 2,351 to 2,501 s each on 16 vCPUs (Intel Xeon).", "LAK single point with a core hole, and its absorption at that density, in VASP, 2 runs (179 to 180 atoms): 2,728 to 3,198 s each on 16 vCPUs (AMD EPYC, Intel Xeon).", "LAK ground state, with core levels and field gradients, in VASP, 2 runs (179 to 180 atoms): 806 to 856 s each on 16 vCPUs (AMD EPYC)."]}